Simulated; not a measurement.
{"formula": "VFe4Ni3", "space_group": "Immm", "property": "magnetic moments under pressure", "method": {"name": "r²SCAN, from cells of slightly less and more volume with the shape and atoms relaxed, at 0 K", "program": "dft", "known_error": "In our tests of r²SCAN on three strongly magnetic metals, the net moment's fall with pressure was within 12% of the measured one in two of them, but three times too small in YFe₂, and in 29 crystals whose d ln m/d ln V was 1 or more, another meta-GGA found no magnetic order in half, and typically differed by a factor of two in the rest."}, "notes": ["The remaining notes are on the crystal's structure and ground state.", "r²SCAN puts the magnetic metals Cr, Fe and Co too low in energy beside many of their compounds, so one that has been made can seem unstable, most of all where that element is among its competing phases.", "r²SCAN can give a metal moments that are too large, or that the real one lacks, and can choose the wrong order."], "values": {"log_moment_slope_with_log_volume": 0.77, "hydrostatic_bulk_modulus_GPa": 182}, "structure": {"cell": {"a": 3.401, "b": 3.622, "c": 15.013}, "sites": [["V", "2a", 0, 0, 0], ["Fe", "4i", 0, 0, 0.2505], ["Fe", "4j", 0.5, 0, 0.1214], ["Ni", "2c", 0.5, 0.5, 0], ["Ni", "4j", 0.5, 0, 0.3781]], "relaxed_in": "r²SCAN", "starting_structure": "a calculated one from the Alexandria database"}, "ground_state": {"method": "r²SCAN", "program": "dft", "energy_above_hull_meV_per_atom": 46, "magnetic_order": "ferrimagnetic"}, "notes_on_the_results": {"notes": ["With 2% less and more volume (steps of 0.02 in ln V), and the shape and atoms relaxed, in the same magnetic order, the pressure changes by +3.79 and −3.47 GPa, which is a bulk modulus of 182 GPa. Each 1% of volume changes a by 0.37%, b by 0.25% and c by 0.38%.", "The integral of the spin density's size, which is 1.99 μB per atom, changes by −1.57% when squeezed and by +1.52% when stretched, so d ln m/d ln V is 0.77. The net moment changes by −0.070 and +0.060 μB per formula unit."]}, "run_times": {"this_property": ["r²SCAN relaxation in a fixed cell, 6 runs (8 atoms, 1,125 k-points, spin-polarised): from 10 s (1 step) to 39 s (3 steps) on 16 vCPUs, summing to 2.0 min."]}}